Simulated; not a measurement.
{"formula": "Nb6Zn7", "space_group": "R-3m", "property": "dilute substitutional solute", "of": {"solute": "Fe"}, "method": {"name": "r²SCAN supercell, relaxed in a fixed cell and corrected for its strain", "program": "dft", "known_error": "In pure non-magnetic metals, plain r²SCAN missed 22 measured heats of solution by 0.13 eV on average and up to 0.5, 32 changes of volume by 0.6 Å³ and up to 3.8, with transition metals' the worst, and 18 bindings with a vacancy by 0.07 eV and up to 0.2, and all three heats at saturation were 0.3 to 0.7 eV too high; no compound was checked."}, "notes": ["One atom of Fe took the place of one of Zn or Nb in a supercell of 52 atoms that repeats every 10.1 Å, and the atoms were relaxed in the fixed cell. Each of five unlike sites was calculated.", "An element's sites are numbered in the order in which the structure lists them."], "structure": {"cell": {"a": 5.049, "c": 27.27}, "sites": [["Nb", "6c", 0, 0, 0.1648], ["Nb", "6c", 0, 0, 0.3508], ["Nb", "6c", 0, 0, 0.4554], ["Zn", "3a", 0, 0, 0], ["Zn", "18h", 0.1641, 0.8359, 0.7419]], "relaxed_in": "r²SCAN", "starting_structure": "a calculated one from the Materials Project"}, "values": {"replaces": "Zn", "site": ["Zn", "3a", 0, 0, 0], "heat_of_solution_from_its_element_eV": 0.34, "chemical_potential_of_the_replaced_atom_for_that_heat_from_its_element_eV": -0.38, "heat_of_solution_at_saturation_eV": 0.4, "change_of_volume_Å3_per_solute_atom": -0.9, "solute_moment_μB": 3.0}, "ground_state": {"method": "r²SCAN", "program": "dft", "energy_above_hull_meV_per_atom": 0, "magnetic_order": "none"}, "notes_on_the_results": {"notes": ["Its heat of solution on Zn1 is 0.34 eV, counted from ferromagnetic bcc Fe (space group Im-3m). That is for the growth of the host that favours the solute most, with a chemical potential, counted from the element at 0 K, of −0.38 eV for Zn, in equilibrium with elemental Nb. The heat would be 0.36 eV on Zn2, 1.00 eV on Nb1, 1.01 eV on Nb3 and 1.08 eV on Nb2, in the growth that favours each. So those differences needn't be site preferences. The Fe prefers the site of Zn1 to that of Nb1 by 0.75 eV where the host is grown poorest in Zn, and the site of Zn1 to that of Nb1 by 0.58 eV where it is poorest in Nb. At saturation the heat on Zn1 is 0.40 eV, with chemical potentials, counted from the elements at 0 K, of −0.01 eV for Fe and −0.33 eV for Zn, in equilibrium with solid Nb₆Fe₇ from the Materials Project. The higher the heat at saturation, the less dissolves. r²SCAN puts the magnetic metal Fe too low in energy beside many of its compounds, so a heat that is counted from it may be some tenths of an eV too high, above all where the solute loses its moment.", "With the Fe on Zn1, relaxing moves the nearest atoms: 6 Zn by under 0.01 Å; 6 Nb by 0.03 Å inwards. The Fe stays on the site, and as nearest neighbours has 6 Zn at 2.53 Å and 6 Nb at 2.92 Å. By the cell's stress and the host's bulk modulus, each atom of Fe would shrink the crystal by 0.9 Å³, or 6% of a mean atom's volume. The Fe has a moment of 2.97 μB. A real solute's may fluctuate or be screened, which this calculation can't show, and its size and heat depend on it. The cell has a net moment of 3.54 μB, along the solute's. The host's largest moments, up to 0.11 μB, are on 2 Nb at 4.5 Å from the solute's site.", "On Zn2 the Fe would change the volume by −1.2 Å³, has a moment of 2.71 μB, and has 5 Zn at 2.50 to 2.56 Å and 7 Nb at 2.78 to 2.96 Å. On Nb1 it would change the volume by −4.3 Å³, has a moment of 3.14 μB, and has 6 Zn at 2.83 to 2.91 Å and 9 Nb at 2.90 to 3.18 Å. On Nb3 it would change the volume by −5.9 Å³, has a moment of 2.73 μB, and has 2 Nb at 2.43 to 2.71 Å and 6 Zn at 2.75 Å. On Nb2 it would change the volume by −4.0 Å³, has a moment of 2.95 μB, and has 4 Nb at 2.81 to 3.03 Å and 12 Zn at 2.90 to 2.99 Å.", "No site between the atoms was calculated. Each cell was relaxed again after the Fe had been pushed 0.3 Å off its place, so that no symmetry could hold it. That gained no more than 0.02 eV. A lower form may still have been missed. Zero-point motion and the entropy of vibrations are left out."]}, "run_times": {"this_property": ["Choice of a supercell: 2 s on 16 vCPUs (AMD EPYC).", "r²SCAN single point, 13 runs: from 12 s (13 atoms, 864 k-points) to 7.9 min (52 atoms, 6×6×6 k-mesh, spin-polarised) on 16 vCPUs (AMD EPYC), summing to 25 min.", "r²SCAN relaxation in a fixed cell, 20 runs (52 atoms, 25 k-points): from 17 s (4 steps) to 2.9 min (spin-polarised, 5 steps) on 16 vCPUs (AMD EPYC), summing to 23 min.", "Together these used 13 vCPU-hours.", "Its runs, timed or not, include those on the perfect crystal, but not any shared ones behind its elements' energies and its competing phases."]}}